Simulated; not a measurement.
{"formula": "YbMgNi4", "space_group": "F-43m", "property": "plasma frequency and Fermi velocity", "method": {"name": "r²SCAN", "program": "The DFT code and BoltzTraP2 26.3.1", "known_error": "In our tests on 28 metals, its plasma frequencies missed the measured ones by 13% in the median and were mostly too high, most of all in the magnets Fe and FeSn, at 1.7 and 2.6 times the measured."}, "notes": ["BoltzTraP2 interpolated the bands from 1000 irreducible k-points. The sums over the Fermi surface are at 300 K, without spin–orbit coupling. The plasma frequency is Drude's, unscreened. All electrons are taken to have one mean free path λ, which isn't calculated. Correlations that make electrons heavier are left out.", "These are the figures of the magnetic order that is given, and can change much with that order.", "The remaining notes are on the crystal's structure and ground state.", "r²SCAN binds trivalent Yb too weakly, by about 0.6 eV for each Yb atom beyond its usual error, and divalent YbCl₂ by 0.4, in our tests against measurement. It also puts Yb's filled 4f levels too high, which narrows the gap of a compound of divalent Yb or closes it."], "caution": "The crystal's structure or ground state is in some doubt; see the notes after the results.", "structure": {"cell": {"a": 6.909}, "sites": [["Yb", "4a", 0, 0, 0], ["Mg", "4c", 0.25, 0.25, 0.25], ["Ni", "16e", 0.6242, 0.6242, 0.6242]], "relaxed_in": "r²SCAN", "starting_structure": "a calculated one from the Alexandria database"}, "values": {"plasma_frequency_eV": 3.16, "rms_fermi_velocity_1e5_m_per_s": 1.94, "resistivity_times_mean_free_path_1e-16_ohm_m2": 13.9, "spin_polarisation_of_current_percent": 29}, "ground_state": {"method": "r²SCAN", "program": "dft", "energy_above_hull_meV_per_atom": 0, "magnetic_order": "ferromagnetic"}, "notes_on_the_results": {"notes": ["The mean plasma frequency is 2.53 eV for the majority spin and 1.88 eV for the minority spin, which add in squares. In these sums the two spins have 0.14 and 1.26 states per eV and atom, with root-mean-square velocities of 4.93 and 1.22 × 10⁵ m/s. With one relaxation time, the current's spin polarisation is 29%, in favour of the majority spin.", "The remaining notes are on the crystal's structure and ground state.", "DFT often gives a metal weak moments that the real one lacks, so this one's may not be real.", "The search for the ground state has two passes, and its times and messages cover both. That descent is used where it ends clearly lower. The competing phases had no such descent, so a magnetic one may have a lower state too, which would raise the crystal against it.", "The filling of the orbitals can lower the symmetry, and so split sites and k-points that would be equivalent. The space group, polarity and names of k-points here are those of the structure with any slight distortion averaged out."]}, "run_times": {"this_property": ["r²SCAN single point with band energies, 6 runs (6 atoms, 10×10×10 k-mesh, spin-polarised): from 99 s (bands at 369 k-points) to 2.7 min (bands at 171 k-points) on 4 vCPUs (Intel Xeon), summing to 13 min.", "BoltzTraP2, band interpolation and Boltzmann transport, 3 runs (6 atoms, 15 bands): from 14 s (369 irreducible k-points) to 23 s (1,000 irreducible k-points) on 4 vCPUs (AMD EPYC), summing to 52 s.", "Together these used 56 vCPU-minutes."]}}